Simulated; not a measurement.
{"formula": "K2AgBi", "space_group": "Cmcm", "property": "Seebeck coefficient against doping and temperature", "of": {"carriers": "holes"}, "method": {"name": "Boltzmann equation at a constant relaxation time, on HSE06's bands with spin–orbit coupling, as our own script fitted them to its levels and r²SCAN's", "program": "The DFT code and BoltzTraP2 26.3.1", "known_error": "In our only tests with gaps over 1 eV in r²SCAN, on three oxides and TiCoSb, whose gaps reach 2.2 eV, it fell short of all 14 measured coefficients, typically by a third."}, "notes": ["BoltzTraP2 interpolated the bands from 331 k-points that symmetry leaves distinct, and misses further points near the edges by about 1 meV.", "Each mass is that of one parabolic band with as many holes and the same conductivity or Seebeck coefficient.", "The values without an axis are for grains of all orientations side by side.", "While one sign of carrier conducts, the coefficient depends on how the relaxation time changes with energy, and not on its length. The second set of values has scattering in proportion to the density of states, which in doped crystals missed measurements by more, nearly always falling short, and sometimes had the wrong sign.", "The highest power factor is sought among the dopings of 10¹⁷ to 10²¹ per cm³ that give the coefficient the carriers' own sign, and leave the Fermi level within 0.5 eV of the gap.", "Doping only moves the Fermi level in the static crystal's bands, which is crude at 10²¹ per cm³. Phonon drag and polarons are left out, and whether the crystal can be so doped or so heated isn't calculated.", "The remaining notes are on the crystal's structure and ground state.", "The gap in r²SCAN+rVV10 is typically 20 to 30% too narrow, by our tests.", "With spin–orbit coupling a gap in r²SCAN+rVV10 is usually too narrow, so it needn't be nearer the real one than the gap without."], "caution": "Some of these results are doubtful; see the notes after them.", "values": {"net_doping_per_cm3": [1e+18, 1e+19, 1e+20, 1e+21], "seebeck_coefficient_microvolt_per_K": {"300 K": [631, 433, 236, 73], "600 K": [708, 510, 313, 130], "900 K": [685, 554, 357, 166]}, "seebeck_coefficient_with_scattering_by_density_of_states_microvolt_per_K": {"300 K": [599, 401, 207, 25], "600 K": [666, 469, 271, 83], "900 K": [-321, 484, 320, 132]}, "seebeck_coefficient_by_axis_microvolt_per_K": {"a": {"300 K": [652, 454, 255, 86], "600 K": [730, 532, 335, 151], "900 K": [631, 574, 378, 186]}, "b": {"300 K": [629, 431, 234, 65], "600 K": [701, 502, 305, 119], "900 K": [700, 544, 347, 155]}, "c": {"300 K": [629, 430, 235, 84], "600 K": [717, 518, 322, 143], "900 K": [676, 565, 368, 178]}}, "conductivity_over_relaxation_time_1e18_per_ohm_m_s": {"300 K": [0.033, 0.33, 3.2, 24], "600 K": [0.025, 0.25, 2.4, 20], "900 K": [0.02, 0.19, 1.9, 16]}, "conductivity_over_relaxation_time_by_axis_1e18_per_ohm_m_s": {"a": {"300 K": [0.0079, 0.079, 0.8, 7.2], "600 K": [0.007, 0.069, 0.69, 6.2], "900 K": [0.0065, 0.059, 0.59, 5.4]}, "b": {"300 K": [0.062, 0.62, 6.0, 44], "600 K": [0.045, 0.45, 4.4, 34], "900 K": [0.034, 0.33, 3.2, 27]}, "c": {"300 K": [0.03, 0.3, 2.8, 22], "600 K": [0.023, 0.23, 2.2, 19], "900 K": [0.019, 0.18, 1.8, 16]}}, "undoped_seebeck_coefficient_microvolt_per_K": {"600 K": -594, "900 K": -421}, "undoped_seebeck_coefficient_with_scattering_by_density_of_states_microvolt_per_K": {"600 K": -885, "900 K": -571}, "undoped_seebeck_coefficient_by_axis_microvolt_per_K": {"a": {"600 K": -795, "900 K": -544}, "b": {"600 K": -433, "900 K": -289}, "c": {"600 K": -666, "900 K": -488}}, "undoped_conductivity_over_relaxation_time_1e18_per_ohm_m_s": {"600 K": 0.00017, "900 K": 0.011}, "undoped_conductivity_over_relaxation_time_by_axis_1e18_per_ohm_m_s": {"a": {"600 K": 0.00011, "900 K": 0.0069}, "b": {"600 K": 0.00022, "900 K": 0.013}, "c": {"600 K": 0.00019, "900 K": 0.013}}, "undoped_carriers_of_each_sign_per_cm3": {"600 K": 1200000000000000.0, "900 K": 8.9e+16}, "fermi_level_below_the_valence_band_top_eV": {"300 K": [-0.13, -0.07, -0.01, 0.1], "600 K": [-0.32, -0.2, -0.08, 0.07], "900 K": [-0.53, -0.35, -0.17, 0.03]}, "conductivity_mass_in_electron_masses": {"300 K": [0.84, 0.85, 0.87, 1.2], "600 K": [1.1, 1.1, 1.2, 1.4], "900 K": [1.5, 1.5, 1.5, 1.8]}, "seebeck_mass_in_electron_masses": {"300 K": [2.9, 2.9, 2.8, 2.5], "600 K": [2.6, 2.6, 2.6, 2.5], "900 K": [2.5, 2.5, 2.5, 2.4]}, "highest_power_factor_over_relaxation_time_1e10_W_per_m_K2_s": {"300 K": 20, "600 K": 36, "900 K": 45}, "doping_at_that_power_factor_per_cm3": {"300 K": 2e+20, "600 K": 5e+20, "900 K": 8e+20}, "seebeck_coefficient_at_that_power_factor_microvolt_per_K": {"300 K": 173, "600 K": 175, "900 K": 184}, "gap_of_these_bands_eV": 1.12}, "structure": {"cell": {"a": 10.543, "b": 8.387, "c": 6.286}, "sites": [["K", "8g", 0.1732, 0.3486, 0.25], ["Ag", "4a", 0, 0, 0], ["Bi", "4c", 0, 0.7271, 0.25]], "relaxed_in": "r²SCAN+rVV10", "starting_structure": "a measured one from the Crystallography Open Database"}, "ground_state": {"method": "r²SCAN+rVV10", "program": "dft", "energy_above_hull_meV_per_atom": 0, "magnetic_order": "none"}, "notes_on_the_results": {"notes": ["The bands are r²SCAN's, corrected by a fit to HSE06's own levels at 38 k-points. Near the edges the fit misses a point that is left out of it by about 5 meV, on average.", "The bands have a gap of 1.12 eV, against a gap of 1.06 eV in r²SCAN with spin–orbit coupling.", "Within 0.3 eV of their top, the valence bands have maxima at a point near k = (0, 0.37, 0.35) (4 valleys), at the zone-boundary point k = (1, 0, 0) (one valley, 0.12 eV lower) and at the zone-boundary point k = (1, 0, 0) (one valley, 0.16 eV lower). Here k is in the reciprocal axes of the conventional cell. Valleys with a barrier of under 15 meV between them count as one.", "The undoped crystal's own electrons and holes change the coefficient by 10 μV/K or more up to 10¹⁸ per cm³ at 900 K, and the second set's often at heavier doping and lower temperature too. Those values hang on the gap, and on giving electrons and holes the same relaxation time.", "The undoped values hang on the gap, and the coefficient above all on the assumption that electrons and holes have the same relaxation time. At 600 and 900 K they hold only for a perfect crystal, since a real one's defects can outnumber so few carriers. At 600 K the coefficient can be tens of μV/K off, since the sums count no state over 18 kT from the Fermi level. At 300 K the gap is too wide for the sums to give them.", "The remaining notes are on the crystal's structure and ground state.", "The crystal's relaxation began in space group C222_1 with 8 atoms in the primitive cell, and ended within 0.03 Å of the higher symmetry of space group Cmcm."]}, "run_times": {"this_property": ["r²SCAN single point, 2 runs (8 atoms): 7 s (36 k-points) and 12 s (144 k-points) on 4 vCPUs (AMD EPYC).", "r²SCAN single point with band energies, 2 runs (8 atoms, 36 k-points): 9 s (bands at 8 k-points) and 13 s (bands at 55 k-points) on 4 vCPUs (AMD EPYC).", "r²SCAN+SOC single point with band energies, 7 runs (8 atoms, 36 k-points): from 11 s (bands at 8 k-points) to 43 s (bands at 84 k-points) on 16 vCPUs (Intel Xeon), summing to 3.0 min.", "r²SCAN+SOC single point with band energies, 2 runs (8 atoms, 36 k-points): 13 s (bands at 5 k-points) and 15 s (bands at 6 k-points) on 4 vCPUs (AMD EPYC).", "Gaussian-process model of a hybrid's correction to the bands, 3 runs: 1 to 2 s each on 4 vCPUs (AMD EPYC), summing to 4 s.", "HSE06+SOC single point with band energies, 2 runs (8 atoms, 3×3×3 k-mesh, light settings): 64 s (bands at 18 k-points) and 2.0 min (bands at 12 k-points) on 16 vCPUs.", "BoltzTraP2, band interpolation and Boltzmann transport (8 atoms, 7 bands, 331 irreducible k-points): 9 s on 4 vCPUs (AMD EPYC).", "BoltzTraP2, band interpolation and search for valleys (8 atoms, 7 bands, 331 irreducible k-points): 8 s on 4 vCPUs (AMD EPYC).", "Together these used 1.7 vCPU-hours."]}}